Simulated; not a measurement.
{"formula": "WSe4Cl", "space_group": "P-1", "property": "orbital make-up of the electronic states", "method": {"name": "r²SCAN+rVV10, with Löwdin's projections of the states", "program": "our DFT code", "known_error": "In our tests on 61 crystals, our DFT code and VASP agreed within 0.05 eV on a centre and 1 point on a share nine times in ten, but another choice of orbitals often changes a share by 10 to 60% of itself, and typically moves a centre by 0.1 eV, or by 0.3 for an early metal's d and 0.7 for a metal's p."}, "notes": ["Our DFT code projects the states on free atoms' orbitals, made orthogonal by Löwdin's method, and our own script averages over energy, so counts and shares are approximate.", "A shell's centre is the mean energy of the middle 80% of its filled states, over all its element's atoms, and its marks are the means around their 10% and 90% points. Its count includes its share of the bonds, so a formally empty shell has one too.", "Energies are from the valence-band top, and states are counted down to −17 eV. A shell may have gaps between its marks, so its centre is a mean and needn't be a level. Weight in a distant band can pull a mark far out, and the centre too.", "The shares of the highest filled and the lowest empty state are means over any states that are degenerate with them. Those within 0.3 eV can differ, since a flatter band nearby can outweigh that state.", "The rest of the states lies in shells that aren't named, such as most elements' outer s, or in no orbital, as between the atoms. Most metals' empty p shells aren't projected on, so their neighbours' counts and shares take in part of that weight.", "These states are calculated without spin–orbit coupling, which would split Se 4p and W 5d.", "The remaining notes are on the crystal's structure and ground state.", "The gap in r²SCAN+rVV10 is typically 20 to 30% too narrow, by our tests."], "values": {"filled_shells": {"W 5d": {"electrons_per_atom": 4.9, "centre_eV": null, "lower_mark_eV": null, "upper_mark_eV": -0.6}, "Se 4p": {"electrons_per_atom": 4.0, "centre_eV": -3.28, "lower_mark_eV": null, "upper_mark_eV": -0.9}, "Cl 3p": {"electrons_per_atom": 5.5, "centre_eV": -2.01, "lower_mark_eV": -4.4, "upper_mark_eV": -1.0}}, "shares_within_0.3_eV_of_the_valence_band_top_percent": {"Se 4p": 55, "W 5d": 37, "Cl 3p": 6, "the rest": 2}, "shares_within_0.3_eV_of_the_conduction_band_bottom_percent": {"Se 4p": 66, "W 5d": 26, "Cl 3p": 3, "the rest": 4}, "shares_of_the_highest_filled_state_percent": {"Se 4p": 71, "W 5d": 23, "Cl 3p": 4, "the rest": 1}, "shares_of_the_lowest_empty_state_percent": {"Se 4p": 68, "W 5d": 25, "Cl 3p": 2, "the rest": 5}}, "structure": {"cell": {"a": 6.364, "b": 7.264, "c": 8.048, "alpha": 111.8, "beta": 113.41, "gamma": 101.45}, "sites": [["W", "2i", 0.2218, 0.0009, 0.0009], ["Se", "2i", 0.0676, 0.8634, 0.1975], ["Se", "2i", 0.1743, 0.3418, 0.1951], ["Se", "2i", 0.2991, 0.8016, 0.6926], ["Se", "2i", 0.4072, 0.7051, -0.0498], ["Cl", "2i", 0.3213, 0.1749, 0.5742]], "relaxed_in": "r²SCAN+rVV10", "starting_structure": "a calculated one from the Open Quantum Materials Database"}, "ground_state": {"method": "r²SCAN+rVV10", "program": "our DFT code", "energy_above_hull_meV_per_atom": 32, "magnetic_order": "none"}, "notes_on_the_results": {"notes": ["Part of W 5d lies far down, among the s bands, which pull its lower mark down to −8.6 eV, and can pull its centre too, which comes out at −2.91 eV, so neither is given as a value.", "Part of Se 4p lies far down, among the s bands, which pull its lower mark down to −6.4 eV, so that isn't given as a value."]}, "run_times": {"this_property": ["Our DFT code, r²SCAN+rVV10 single point with density of states (12 atoms, 80 k-points, 810-point k-mesh for the density of states): 3.0 min on 16 vCPUs (Intel Xeon)."]}}